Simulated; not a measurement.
{"formula": "Na3MnNp2Se6", "space_group": "C2/m", "property": "electric field gradients and quadrupole couplings", "method": {"name": "r²SCAN+rVV10", "program": "dft", "known_error": "In our tests on 74 crystals, none a known magnet or with a U, 83 quadrupole couplings lay typically 10% from the measured ones, but small ones can be far off, and in four salts with nearly degenerate d orbitals Fe's Mössbauer splittings were mostly 1.6 to 3 times too large."}, "notes": ["The gradients are for atoms at rest. Vzz is the tensor's principal value of largest size. A coupling is the size of eQVzz/h, for the isotope's tabulated quadrupole moment Q (Stone, IAEA, INDC(NDS)-0833, 2021). A site's number counts its element's sites in the structure's order.", "Spin–orbit coupling is left out, which can move the gradients at and beside Np. In our tests it moved some heavy elements' by next to nothing, and Bi's in Bi₂Se₃ by over half.", "The remaining notes are on the crystal's structure and ground state.", "A partly filled 5f shell has several states in r²SCAN, and a calculation can end in one that is up to 0.1 eV per atom above the lowest, with another gap and another ranking of the magnetic orders.", "The ground state's moments on neptunium are the spins alone, without the orbital moments that spin–orbit coupling brings. The real moments on neptunium, and their order, may be quite different, or they may vanish.", "r²SCAN puts the filled 5f levels of neptunium too high and the empty ones too low, so the real gap may be much wider than r²SCAN's.", "r²SCAN+rVV10 can choose the wrong magnetic order, or give one to a crystal that really has none."], "caution": "Some of these results are doubtful; see the notes after them.", "structure": {"cell": {"a": 7.095, "b": 12.293, "c": 7.24, "beta": 109.08}, "sites": [["Na", "2a", 0, 0, 0], ["Na", "4g", 0, 0.3327, 0], ["Mn", "2d", 0, 0.5, 0.5], ["Np", "4h", 0, 0.1666, 0.5], ["Se", "4i", 0.2532, 0, 0.7297], ["Se", "8j", 0.2387, 0.3381, 0.7303]], "relaxed_in": "r²SCAN+rVV10", "starting_structure": "a calculated one from the Alexandria database"}, "values": {"sites": {"Na1": {"Vzz_1e21_V_per_m2": -0.21, "asymmetry": 0.9, "Vzz_axis": "at 43° to its shortest bond (to Se)", "isotope": "23Na", "quadrupole_coupling_size_MHz": 0.531, "highest_NQR_line_MHz": 0.299}, "Na2": {"Vzz_1e21_V_per_m2": -0.29, "asymmetry": 0.12, "isotope": "23Na", "quadrupole_coupling_size_MHz": 0.735, "highest_NQR_line_MHz": 0.368}, "Mn": {"Vzz_1e21_V_per_m2": 0.44, "asymmetry": 0.25, "isotope": "55Mn", "quadrupole_coupling_size_MHz": 3.54, "highest_NQR_line_MHz": 1.05}, "Np": {"Vzz_1e21_V_per_m2": null}, "Se1": {"Vzz_1e21_V_per_m2": 5.64, "asymmetry": 0.31}, "Se2": {"Vzz_1e21_V_per_m2": 5.57, "asymmetry": 0.33}}}, "ground_state": {"method": "r²SCAN+rVV10", "program": "dft", "energy_above_hull_meV_per_atom": 9, "magnetic_order": "ferromagnetic", "kind_of_order_is_decided_in_this_method": false}, "notes_on_the_results": {"notes": ["In 10²¹ V/m², Vzz comes out as +12.9 (asymmetry 0.04) at Np. That isn't given as a value, since the f shell may be partly filled, and this calculation can't be relied on for which of its orbitals are filled.", "The gradients are those of the magnetic state, whose order, uneven filling of the orbitals or slight distortion can give a site a gradient or an asymmetry that the structure's symmetry forbids. Where it makes a site's atoms differ, the largest is given. Vzz runs from −0.29 to −0.17 at Na2 and from +5.8 to +12.9 at Np. An NQR line leaves out the hyperfine field of that order, which would split it.", "Where the asymmetry is near 1, Vzz's sign and axis say little.", "The remaining notes are on the crystal's structure and ground state.", "The magnetic order is undecided, since the lowest states are too close to rank with confidence.", "The gap depends on the order: in r²SCAN+rVV10 and on the same k-points, another state, with a net moment of 2.0 μB per formula unit, has a gap that is 0.07 eV narrower.", "A distortion to a lower symmetry shifts atoms by up to 0.04 Å, which is averaged out in the structure that is given."]}, "run_times": {"this_property": ["r²SCAN+rVV10 single point with electric field gradients (12 atoms, 180 k-points, spin-polarised): 3.3 min on 16 vCPUs (Intel Xeon)."]}}